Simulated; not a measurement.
{"step": "In–H → bare In + H in a nearby bond", "site": "a dangling bond on In, backed by two As and one O", "place": "0.3 Å into the InAs from interface 1, the upper cation-terminated (001) face of InAs under HfO₂", "stack": "HfO₂ on In-terminated InAs(001)", "series": ["H that leaves one passivated site, to end in a nearby bond (at H100, a dangling bond on In, backed by two As and one O) in a stack of HfO₂ on In-terminated InAs(001), by the charge"], "model": "The clean cell has 227 atoms and is 12.2 × 12.2 Å in the plane. It repeats 16 Å of InAs and 12 Å of amorphous HfO₂, with no vacuum. The cell is a periodic stack of 16 Å of InAs(001), at its own r²SCAN lattice in the plane, and 12 Å of amorphous HfO₂, of about 9.9 g/cm³. The channel's two faces have 35 In–O and 2 In–H bonds. The film has just enough oxygen to close every shell. The learned potentials NEP89 and PET-MAD melted the film and cooled it over about 160 ps, with restraints that kept the faces' chosen bonds, the layers and a small dipole, and kept it from crystallising. It was chosen from several such quenches for a clean gap and a weak field in the channel, in r²SCAN. r²SCAN made and undid 24 defects in it, to let it settle, and relaxed its atoms and its period. A real interface has many local structures, and this is only one model.", "method": "Plane-wave PAW DFT in our DFT code, with waves that fade out about a cutoff of 510 eV and end at 561, the one k-point (¼, ¼, ¼) and 0.01 eV of Gaussian smearing. A model of springs sketched routes for this step, with its possible partners and the sides from which they meet. PET-MAD and another learned potential followed those, and proposed 2 routes. The meta-GGA r²SCAN took a single point at each one's top, and relaxed the ends of each, with all atoms free in a fixed lattice. It ran a climbing-image nudged elastic band of five inner images on 1 of them. The screened hybrid HSE06 then relaxed that route's ends and band again. The values in the double range-separated hybrid HISS are single points on HSE06's structures. The values in the GGA RPBE are single points on r²SCAN's structures. The periodic images of each stage's fitted dipole are removed by this study's own model of layered dielectrics. Every functional's start, top and end were solved with a search for lower electronic states. This is one step at one site of one model, and another mechanism can be lower. The energies have no vibrations, tunnelling or temperature.", "known_errors": "Against 10 measured activation energies of H₂'s reaction with dangling bonds and of the H's loss, with zero-point terms, HSE06 was 0.35 eV off on average (16% of their size). That missed our marks, but beat predicting no change between like cases. The others' mean misses were: HISS 0.36 eV (17%), r²SCAN 0.39 eV (18%). At the Si and Ge of a channel, its barriers counted from H₂ in the gas were on average 0.33 eV too low (21%), and its energies to free an H atom 0.48 eV too high (18%). Some of the measured barriers count from H₂ dissolved in the oxide, which could move that first error by 0.1 eV (6%) either way. Those are all in Si, SiGe, SiC or SiO₂, and no other material's, passivant's or step's energy was checked. In 162 cases drawn at random, a wider search from another seed found a top over 0.1 eV lower in r²SCAN for 11, by up to 1.05 eV (65% of its barrier). In 124 cases, VASP's r²SCAN barrier on the same structures differed by 0.01 eV on average (0.9%).", "notes": ["In HSE06 and r²SCAN H228 ends on As79 alone, and not midway in a bond.", "The two paths differ in whether In88–O91 changes, so some of the functionals' spread may come from that."], "conventions": "The reaction energy is the end's less the start's. Each is this route's own local minimum, with the reactants or the products side by side, and their lowest form can lie well under it. Atoms keep their numbers in the clean stack, but for added ones and the site's own H, which follow those, and z runs across the layers. Each near atom is given in one periodic image, so a bond may cross the cell's edge. An IAO charge is an atom's charge in our DFT code's intrinsic atomic orbitals.", "bonds_in_HSE06": {"broken": ["As79–In85", "In88–O91", "In88–H228"], "formed": ["As79–H228", "In85–O199"]}, "barrier_eV": {"HSE06": 1.4, "HISS": 1.6, "r²SCAN": 1.38, "RPBE": 1.13}, "reverse_barrier_eV": {"HSE06": 0.23, "HISS": 0.23, "r²SCAN": 0.27, "RPBE": 0.23}, "reaction_energy_eV": {"HSE06": 1.18, "HISS": 1.37, "r²SCAN": 1.12, "RPBE": 0.91}, "agreement_of_the_functionals": {"spread_of_the_barrier": "0.47 eV, or 34% of HSE06's barrier", "all_give_the_reaction_energy_one_sign": true}, "paths": {"HSE06": {"distance_along_it_angstrom": [0.0, 1.08, 2.29, 3.09, 4.27, 5.34, 6.23], "uncorrected_energy_eV": [0.0, 0.34, 0.82, 0.63, 1.4, 1.3, 1.19], "lengths_angstrom": {"As79–In85": [2.61, 2.58, 2.57, 2.58, 3.0, 3.64, 4.01], "As79–H228": [3.39, 2.66, 1.7, 1.53, 1.54, 1.53, 1.51], "In85–O199": [3.94, 3.92, 3.75, 3.63, 3.64, 2.97, 2.3], "In85–H228": [4.19, 3.59, 3.23, 3.05, 2.16, 2.23, 2.56], "In88–O91": [2.16, 2.18, 2.35, 2.62, 2.74, 2.58, 2.53], "In88–H228": [1.72, 1.7, 1.96, 2.27, 2.92, 3.46, 3.76]}}, "r²SCAN": {"distance_along_it_angstrom": [0.0, 1.04, 2.32, 3.11, 4.29, 5.36, 6.23], "uncorrected_energy_eV": [0.0, 0.34, 0.77, 0.65, 1.38, 1.26, 1.13], "lengths_angstrom": {"As79–In85": [2.6, 2.58, 2.58, 2.59, 2.99, 3.64, 4.0], "As79–H228": [3.35, 2.71, 1.67, 1.53, 1.54, 1.53, 1.51], "In85–O199": [3.93, 3.91, 3.72, 3.58, 3.62, 2.91, 2.3], "In85–H228": [4.14, 3.59, 3.22, 3.06, 2.17, 2.24, 2.56], "In88–H228": [1.72, 1.7, 1.96, 2.27, 2.92, 3.45, 3.73]}}}, "hydrogen's_vibrations_in_r²SCAN": {"moving_atoms_with_all_others_held": ["H228"], "harmonic_modes_per_cm": {"start": [456, 558, 1780], "top": [388, 620, 1987], "end": [430, 539, 2154]}, "note": "The top's unstable mode needs atoms that are held here, so it isn't among these, and the top's zero-point term keeps a mode too many.", "zero_point_energy_to_add_eV": {"barrier": {"H": 0.012, "D": 0.009}, "reverse_barrier": {"H": -0.008, "D": -0.006}, "reaction_energy": {"H": 0.02, "D": 0.014}}}, "rates": {"about": "Estimates as (kT/h) exp(−barrier/kT), with any zero-point term above, and with no entropy or tunnelling. They are for atoms that already lie as at that end, so the supply of a reactant isn't in them. A barrier under 0.15 eV has none, nor has a path with no top between its ends, or an end that is held or that lies over a dip. The isotope ratio is from the harmonic partition functions of the modes above. An error of 0.1 eV is a factor of 18 at 125 °C, and of 6 at 400 °C.", "forward at 125 °C": {"log10_per_second": {"HSE06": -5.0, "HISS": -7.5, "r²SCAN": -4.7, "RPBE": -1.5}, "spread_in_decades": 6.0, "rate_over_that_with_D_for_every_moving_H": 0.9}, "forward at 400 °C": {"log10_per_second": {"HSE06": 2.6, "HISS": 1.1, "r²SCAN": 2.7, "RPBE": 4.6}, "spread_in_decades": 3.5, "rate_over_that_with_D_for_every_moving_H": 0.9}, "reverse at 125 °C": {"log10_per_second": {"HSE06": 10.1, "HISS": 10.1, "r²SCAN": 9.6, "RPBE": 10.1}, "spread_in_decades": 0.5, "rate_over_that_with_D_for_every_moving_H": 1.1}, "reverse at 400 °C": {"log10_per_second": {"HSE06": 11.5, "HISS": 11.5, "r²SCAN": 11.2, "RPBE": 11.5}, "spread_in_decades": 0.3, "rate_over_that_with_D_for_every_moving_H": 1.0}}, "electrons_in_HSE06": {"gap of InAs, eV": 0.25, "start": {"iao_charges": {"H228": -0.17, "In88": 0.58, "As79": -0.31, "In85": 0.73}}, "top": {"iao_charges": {"H228": 0.01, "In88": 0.23, "As79": -0.16, "In85": 0.82}, "localised orbitals over the valence edge of InAs": [{"eV": 0.12, "spin": "both", "filling": 1.0, "largest_shares": {"In88": 0.31, "As80": 0.14, "As79": 0.08}}]}, "end": {"iao_charges": {"H228": -0.02, "In88": 0.21, "As79": -0.13, "In85": 0.92}, "localised orbitals over the valence edge of InAs": [{"eV": 0.28, "spin": "both", "filling": 1.0, "largest_shares": {"In88": 0.3, "As79": 0.12, "As80": 0.09}}]}}, "ends_in_HSE06": {"start": [{"atom": "H228", "bonds_angstrom": {"In88": 1.72}}, {"atom": "In88", "bonds_angstrom": {"H228": 1.72, "O91": 2.161, "As80": 2.63, "As79": 2.773}, "bond_angles_degrees": [95.3, 99.9, 104.3, 106.5, 117.5, 130.5]}, {"atom": "As79", "bonds_angstrom": {"In70": 2.587, "In85": 2.606, "In71": 2.651, "In88": 2.773}, "bond_angles_degrees": [97.3, 107.1, 107.1, 113.4, 113.7, 116.7]}, {"atom": "In85", "bonds_angstrom": {"O97": 2.072, "O92": 2.146, "As74": 2.59, "As79": 2.606}, "bond_angles_degrees": [94.2, 96.0, 110.1, 118.2, 119.9, 120.0]}], "end": [{"atom": "H228", "bonds_angstrom": {"As79": 1.513}}, {"atom": "In88", "bonds_angstrom": {"As80": 2.872, "As79": 3.002}, "bond_angles_degrees": [87.4]}, {"atom": "As79", "bonds_angstrom": {"H228": 1.513, "In70": 2.585, "In71": 2.607, "In88": 3.002}, "bond_angles_degrees": [94.3, 99.1, 107.1, 108.1, 120.7, 121.6]}, {"atom": "In85", "bonds_angstrom": {"O97": 2.029, "O92": 2.148, "O199": 2.303, "As74": 2.527}, "bond_angles_degrees": [86.5, 105.5, 106.0, 110.8, 111.8, 131.8]}]}, "near_atoms_in_HSE06_angstrom": {"start": {"H228": [0.61, -2.08, 1.82], "As79": [0.09, -0.58, -1.18], "In85": [-1.62, 0.97, 0.02], "O97": [-2.47, -0.57, 1.12], "In88": [1.78, -1.91, 0.57], "O92": [-0.93, 2.52, 1.34], "In70": [1.34, 0.88, -2.92], "O198": [-0.08, 0.01, 3.42], "O91": [3.45, -0.59, 0.93], "Hf130": [-1.93, -1.02, 3.08], "In71": [-1.66, -2.06, -2.51], "O182": [2.51, -0.49, 3.51], "As74": [-3.13, 2.5, -1.43], "O143": [-2.7, 0.9, 3.39], "Hf170": [-1.77, 2.65, 3.17], "O122": [-0.7, -2.5, 3.88], "As80": [2.96, -3.73, -0.93], "Hf215": [1.03, -1.42, 4.62], "O95": [3.3, -3.04, 2.49], "Hf154": [4.33, -1.28, 2.63], "O136": [0.83, -4.85, 2.56], "O199": [-4.92, 2.55, 1.49], "Hf117": [-0.53, -4.58, 3.89], "In82": [-4.53, 4.0, 0.13], "O224": [1.41, -3.61, 4.76]}, "top, those over 0.1 Å from the start": {"H228": [0.0, 0.0, 0.0], "As79": [0.11, -0.72, -1.35], "In85": [-1.88, 1.06, 0.01], "In88": [1.45, -2.27, 1.12], "O91": [3.56, -0.54, 1.0], "In71": [-1.87, -2.08, -2.52], "As74": [-3.21, 2.56, -1.56], "As80": [2.89, -3.72, -0.82]}, "end, those over 0.1 Å from the start": {"H228": [-0.88, 0.4, -0.73], "As79": [0.01, -0.71, -1.26], "In85": [-2.76, 1.49, 0.62], "O97": [-2.65, -0.47, 1.15], "In88": [1.42, -1.96, 1.07], "O92": [-1.1, 2.59, 1.42], "In70": [1.25, 0.81, -2.94], "O91": [3.51, -0.54, 1.01], "In71": [-1.78, -2.06, -2.61], "As74": [-3.32, 2.61, -1.57], "Hf170": [-1.69, 2.73, 3.33], "As80": [2.77, -3.65, -0.82], "O199": [-4.66, 2.5, 1.46], "In82": [-4.68, 4.11, 0.05]}}, "run_times": ["r²SCAN relaxation in our DFT code (227 atoms): 196 s on 16 vCPUs (AMD EPYC).", "r²SCAN single point with a search for lower states in our DFT code (227 atoms): 218 s on 32 vCPUs (AMD EPYC).", "sketches of the reaction's routes from a model of springs: 4 s on 2 vCPUs (AMD EPYC).", "searches for saddles and their ends with a learned potential, and not DFT (227 atoms): 19 s on one shared H100.", "r²SCAN single point in our DFT code, 2 runs (227 atoms): 90 to 120 s each on 16 vCPUs (AMD EPYC, Intel Xeon).", "r²SCAN relaxation of a reaction's end in our DFT code, 2 runs (227 atoms): 236 to 587 s each on 16 vCPUs (AMD EPYC, Intel Xeon).", "search of the reaction's routes with the learned potential PET-MAD (227 atoms): 355 s on 16 vCPUs (Intel Xeon).", "r²SCAN relaxation of a reaction's end in our DFT code, 2 runs (227 atoms): 16 to 21 s each on one H100.", "r²SCAN elastic band in our DFT code (227 atoms): 1,565 s on 32 vCPUs (AMD EPYC 9755).", "r²SCAN single point with a search for lower states in our DFT code, 3 runs (227 atoms): 21 to 22 s each on one H100.", "HSE06 relaxation in our DFT code (227 atoms): 31 s on one H200.", "HSE06 single point with a search for lower states in our DFT code (227 atoms): 84 s on one H200.", "HSE06 relaxation of a reaction's end in our DFT code, 2 runs (227 atoms): 29 to 33 s each on one H100.", "HSE06 elastic band in our DFT code (227 atoms): 189 s on one H100.", "HSE06 single point with a search for lower states in our DFT code, 3 runs (227 atoms): 91 to 95 s each on one H100.", "HISS single point with a search for lower states in our DFT code, 3 runs (227 atoms): 110 to 123 s each on one H100.", "HISS single point with a search for lower states in our DFT code (227 atoms): 124 s on one H200.", "RPBE single point with a search for lower states in our DFT code, 2 runs (227 atoms): 130 to 357 s each on 32 vCPUs (AMD EPYC, Intel Xeon).", "RPBE single point with a search for lower states in our DFT code, 2 runs (227 atoms): 14 to 18 s each on one H100.", "r²SCAN displacements of hydrogen in our DFT code, 3 runs (227 atoms): 448 to 1,183 s each on 16 vCPUs (AMD EPYC, Intel Xeon)."]}